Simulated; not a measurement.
{"formula": "MgCuAu2", "space_group": "Fm-3m", "property": "Mössbauer parameters", "of": {"nucleus": "197Au"}, "method": {"name": "r²SCAN", "program": "dft", "known_error": "In our tests on ten salts, and no alloy, its splittings missed the measured ones by 0.4 mm/s on average, and by as much where they were small."}, "notes": ["The parameters are for atoms at rest. They are calculated with harder PAW data than usual. Velocities are for the γ ray of 77.3 keV.", "The line was fitted to shifts from −1.47 to +2.45 mm/s, so one outside that range may be further off.", "The values leave out spin–orbit coupling."], "structure": {"cell": {"a": 6.325}, "sites": [["Mg", "4a", 0, 0, 0], ["Cu", "4b", 0.5, 0.5, 0.5], ["Au", "8c", 0.25, 0.25, 0.25]], "relaxed_in": "r²SCAN", "starting_structure": "a calculated one from the Alexandria database"}, "values": {"sites": {"Au": {"isomer_shift_mm_per_s": null, "quadrupole_splitting_mm_per_s": 0}}}, "ground_state": {"method": "r²SCAN", "program": "dft", "energy_above_hull_meV_per_atom": 23, "magnetic_order": "none"}, "notes_on_the_results": {"notes": ["At Au the isomer shift comes out as +2.99 mm/s.", "By Löwdin's projections, Au's d orbitals hold 9.81 electrons. These counts move charge from anions to cations, so they compare only between sites with like neighbours, and to about 0.03 electron.", "The isomer shift is against a source in Pt, from the density at the nucleus by a straight line that is fitted to the measured shifts of 12 sites. It misses those by nearly a fifth of their range, so the shift isn't given as a value."]}, "run_times": {"this_property": ["r²SCAN single point with electric field gradients, 2 runs (4 atoms, 800 eV cutoff): 22 s (18×18×18 k-mesh) and 50 s (25×25×25 k-mesh) on 4 vCPUs (AMD EPYC).", "r²SCAN single point (4 atoms, 15×15×15 k-mesh): 10 s on 4 vCPUs (AMD EPYC).", "Together these used 5.5 vCPU-minutes."]}}